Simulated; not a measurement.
{"formula": "C6H6LiNO4", "space_group": "P2_1/c", "property": "lattice thermal conductivity", "of": {"temperature_K": 300}, "method": {"name": "the phonons' Boltzmann equation with three-phonon, four-phonon and isotope scattering, and wave-like tunnelling between branches, on forces from r²SCAN+rVV10", "program": "The DFT code, phono3py 4.13 and FourPhonon 1.3, with our own scripts for the force constants", "known_error": "In our tests near 300 K, some in PBEsol, crystals that were too anharmonic for this method or had imaginary modes came out at 0.3 to 4 times the measured value."}, "notes": ["An element's sites are numbered in the order in which the structure lists them.", "Wavevectors q are in the reciprocal axes of the conventional cell.", "The remaining notes are on the crystal's structure and ground state.", "The gap in r²SCAN+rVV10 is typically 20 to 30% too narrow, by our tests."], "caution": "Some of these results are doubtful; see the notes after them.", "values": {"conductivity_W_per_m_K": null}, "structure": {"cell": {"a": 8.541, "b": 9.93, "c": 7.865, "beta": 89.1}, "sites": [["Li", "4e", 0.0888, 0.1005, 0.0591], ["C", "4e", 0.0506, 0.6518, 0.772], ["C", "4e", 0.1701, 0.6086, 0.8992], ["C", "4e", 0.1883, 0.0268, 0.4401], ["C", "4e", 0.2618, 0.7024, 0.9841], ["C", "4e", 0.2903, 0.0648, 0.5645], ["C", "4e", 0.367, 0.6607, 0.1042], ["O", "4e", 0.0116, 0.2355, 0.2064], ["O", "4e", 0.0201, 0.571, 0.6532], ["O", "4e", 0.3139, 0.1107, 0.0375], ["O", "4e", 0.4735, 0.012, 0.7635], ["N", "4e", 0.3778, 0.5283, 0.1453], ["H", "4e", 0.1204, 0.1044, 0.3779], ["H", "4e", 0.2509, 0.6908, 0.4584], ["H", "4e", 0.3079, 0.168, 0.6039], ["H", "4e", 0.3669, 0.0817, 0.9319], ["H", "4e", 0.383, 0.077, 0.1262], ["H", "4e", 0.4427, 0.7276, 0.1739]], "relaxed_in": "r²SCAN+rVV10", "starting_structure": "a measured one from the Crystallography Open Database"}, "ground_state": {"method": "r²SCAN+rVV10", "program": "dft", "energy_above_hull_meV_per_atom": 256, "magnetic_order": "none"}, "notes_on_the_results": {"notes": ["The conductivity isn't settled, since the calculation gives its phonons a mean width of 11.6% of their frequencies, which is too wide for the method, whose limit is 8%. That width may be the method's error, since the crystal has stiff bonds, with phonons up to 3460 cm⁻¹, and where such bonds swing, as in a molecular ion, this method can overstate four-phonon scattering. Without four-phonon scattering, whose calculated rates are unsure once they are so high, the mean width would be 2.8%. The fitted force constants give no imaginary phonon.", "Much of the heat would pass by tunnelling between modes, which this method overestimates in a crystal of weakly bound layers, chains or molecules. The solution itself came to 1.34 W/(m K), as a mean over directions. That and the figures below may be far off, and count as no values. In our tests, crystals that were too anharmonic mostly came out at 0.4 to 0.9 times their measured conductivities, but CuI at 4 times. The force constants were fitted to the forces in 70 randomly displaced supercells, with Born charges found by perturbation theory with r²SCAN.", "By direction, the solution came to 1.02 W/(m K) along a, 1.68 along b and 1.33 along c, and its principal values are 0.62, 1.68 and 1.72. The lowest lies 37° from a. The lowest isn't settled, since much of it is tunnelling between modes, which this method overestimates across weakly bound layers or chains.", "The heat capacity is 1.90 MJ/(m³ K). In displacements as large as classical thermal motion's, the cubic forces are 13% of the harmonic ones. The strongest bonds set that figure, which says little of a loosely held atom. Over all the modes, most of which carry little heat, the phonons' widths are on average 11.6% of their frequencies, and would be 2.8% without four-phonon scattering. Four-phonon collisions make 44% of the scattering of those that carry the heat.", "Half of the heat is carried by phonons below 52 cm⁻¹, and nine tenths below 217, in a spectrum that reaches 3460 and whose widest gap runs from 1711 to 3144. Half is carried by free paths of over 2.0 nm, in modes that hold 1.5% of the heat capacity. Half is carried by phonons that are faster than 1.7 km/s, and half by those that live longer than 1.2 ps. These medians follow whichever modes still carry the heat, so more scattering can raise them.", "By frequency, in steps of 50 cm⁻¹ from zero, the shares of the heat are 49, 24, 6, 6, 8, 1, 1 and 2%, with 4% above 400. By branch, counted from the lowest at each wavevector, the first 6 carry 24, 15, 10, 3, 5 and 2%, and the other 210 together 42%.", "These are the 8 modes with the largest shares of the heat on this mesh of 45 wavevectors, each with its number of equivalent wavevectors, its frequency, speed and lifetime, and their joint share: branch 1 at q = (0, 1/3, 0), ×2, 24 cm⁻¹, 2.1 km/s, 8.7 ps, 7.9%; branch 2 at q = (1/3, 0, 1/5), ×2, 35 cm⁻¹, 2.4 km/s, 4.2 ps, 4.7%; branch 1 at q = (1/3, 0, 0), ×2, 26 cm⁻¹, 1.5 km/s, 7.7 ps, 4.6%; branch 1 at q = (1/3, 0, −1/5), ×2, 28 cm⁻¹, 2.3 km/s, 4.4 ps, 4.5%; branch 3 at q = (0, 0, 1/5), ×2, 40 cm⁻¹, 3.4 km/s, 2.8 ps, 4.3%; branch 5 at q = (0, 0, 1/5), ×2, 53 cm⁻¹, 3.4 km/s, 2.4 ps, 3.1%; branch 2 at q = (0, 1/3, 0), ×2, 25 cm⁻¹, 2.2 km/s, 2.4 ps, 2.4%; branch 1 at q = (0, 1/3, 1/5), ×4, 31 cm⁻¹, 2.3 km/s, 1.3 ps, 2.2%. The modes nearest Γ also stand for the longer waves that the mesh misses, so their shares, and those of the lowest frequencies, depend on the mesh. The four-phonon rates are sampled at random, so the lifetime and share of a mode that is scattered mostly that way can be far off.", "It would be 31% higher without four-phonon scattering, the same with one isotope of each element, and the same by relaxation times, which treat every collision as resisting the flow. Tunnelling between modes gives 81% of it, or 1.1 W/(m K), which is left out of the shares of the heat above. Our own correction for the longest sound waves, which phono3py's mesh samples poorly, gives 3% of the conductivity. In grains of 100 nm, whose walls scatter every phonon, it is 1.33 W/(m K), or 99% as much. That includes 1.1 W/(m K) of tunnelling, which was calculated again with the walls' scattering added to the modes' widths. Of the heat in those grains, tunnelling aside, half is carried below 53 cm⁻¹ and nine tenths below 217, and the lowest three branches carry 46%. Tunnelling isn't calculated again for the mean values without four-phonon scattering and with one isotope of each element, but is held at 1.1 W/(m K).", "By the fitted force constants, the lowest optical mode at Γ is 40 cm⁻¹, with 46% of its kinetic energy on C (12% on C6 and 12% on C4), 36% on O (21% on O4) and 11% on N; and the lowest mode of the waves that double the cell, at q = (1/2, 0, 0), is 31 cm⁻¹, moving the atoms mostly along b, with 44% of its kinetic energy on O (20% on O2 and 19% on O1) and 43% on C (12% on C1). Under 40 cm⁻¹ the fit can be off by tens of cm⁻¹, and can hide a weak instability. A mode can be low because its atoms are heavy, so these shares needn't show which atom is held most loosely.", "At 300 K its phonons are strongly damped. Heat then also shifts their frequencies, which is left out, and can change the value by a third or more. The widths and the four-phonon share may be too high, and the conductivity too low, since the crystal has stiff bonds, with phonons up to 3460 cm⁻¹, and where such bonds swing, as in a molecular ion, this method can overstate four-phonon scattering. Hydrogen's zero-point motion is large, and its effect on the force constants is left out. In our test, r²SCAN gave LiH 1.5 times its measured conductivity, and NaH 3 times a pressed pellet's.", "In its harmonic spectrum, by frozen waves, a mode at Γ or on the zone's boundary is too soft, beside the calculation's noise, to be sure of its frequency or that it's real."]}, "run_times": {"this_property": ["Drawing of randomly displaced supercells: 23 s on 4 vCPUs (AMD EPYC).", "r²SCAN+rVV10 single point, 74 runs: from 7 s (216 atoms, 2 k-points) to 1.7 min (360 atoms, 4 k-points) on 16 vCPUs, summing to 33 min.", "r²SCAN DFPT permittivity and Born charges with their ground state (72 atoms, 16 k-points, further k-points of its own for the field's response): 46 s on 16 vCPUs (Intel Xeon).", "phono3py and FourPhonon, phonon Boltzmann transport with three-phonon scattering and randomly sampled four-phonon processes, after a fit of force constants to given forces (72 atoms, 45 three-phonon q-points): 40 min on 32 vCPUs (Intel Xeon).", "Together these used 30 vCPU-hours."]}}